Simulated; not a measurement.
{"title": "GeH₃CH₃(g) → GeH₂CH₃* + H*, at the two atoms of one dimer (bare Si and bare Si) on otherwise H-covered Si(001)-2×1", "sort": "dissociative adsorption", "process": "epitaxy on Si from the vapour, or its doping, pretreatment or contamination", "equation": "GeH₃CH₃(g) → GeH₂CH₃* + H*", "surface": "H-covered Si(001)-2×1: rows of dimers, eight to a cell. Each dangling bond bears H, except at the reacting site. The site is the two atoms of one dimer (Si and Si), which are bare. What it costs to uncover a site isn't counted. In the equation, * marks a group on the surface.", "molecules": ["methylgermane"], "series": [{"series": "dissociative adsorption, as the reaction changes (crystal: Si; face: (001)-2×1; cover of the other sites: H; at the two atoms of one dimer (bare Si and bare Si))", "what_changes": "the reaction", "here": "GeH₃CH₃(g) → GeH₂CH₃* + H*"}, {"series": "dissociative adsorption, as the cover of the other sites changes (reaction: GeH₃CH₃(g) → GeH₂CH₃* + H*; crystal: Si; face: (001)-2×1; at the two atoms of one dimer (bare Si and bare Si))", "what_changes": "the cover of the other sites", "here": "H"}, {"series": "dissociative adsorption, as the crystal changes (reaction: GeH₃CH₃(g) → GeH₂CH₃* + H*; face: (001)-2×1; cover of the other sites: H; site: the two atoms of one dimer)", "what_changes": "the crystal", "here": "Si, at the two atoms of one dimer (bare Si and bare Si)"}, {"series": "dissociative adsorption, as the face changes (reaction: GeH₃CH₃(g) → GeH₂CH₃* + H*; crystal: Si; cover of the other sites: H)", "what_changes": "the face", "here": "(001)-2×1, at the two atoms of one dimer (bare Si and bare Si)"}, {"series": "dissociative adsorption, as the site changes (reaction: GeH₃CH₃(g) → GeH₂CH₃* + H*; crystal: Si; face: (001)-2×1; cover of the other sites: H)", "what_changes": "the site", "here": "at the two atoms of one dimer (bare Si and bare Si)"}], "method": {"slab": "The slab has 7 atomic layers, and was built at the bulk's r²SCAN+rVV10 lattice constants. Its lowest two layers are held, as is the underside's ending of H. The top's reconstruction and cover were chosen, and weren't tested against others. For this record DFT relaxed all but the 64 held atoms of the slab's 158 (Si₁₁₂H₄₆), in a periodic cell of 15.37 by 15.37 Å at 90° (2.36 nm²) that is 27.5 Å high.", "dft": "Plane-wave PAW DFT in our DFT code, with a cutoff of 510 eV (around which the plane waves fade out), the single k-point (0.25, 0.25), Gaussian smearing of 0.02 eV and a dipole correction. Each gas is one molecule in a box, at the same cutoff. Structures were converged on r²SCAN+rVV10's own forces, to 0.03 eV/Å unless a doubt says otherwise, by our optimiser, in which a learned potential only chooses the next point. Each energy is then a single point with a search for lower electronic states, magnetic ones included. The values in HSE06-D3(BJ), rev-vdW-DF2 and RPBE are such single points on r²SCAN+rVV10's structures, and not those methods' own minima or saddles. RPBE has no dispersion term, so can put a state that dispersion binds, as it does a large adsorbed molecule, far too high.", "search": "Paths were searched with the potential PET-MAD (PET-MAD-S 1.6, learned from r²SCAN without spin), with D3(BJ) added. From 2 choices of reacting atoms it relaxed 110 poses with the bonds half made, tried to climb from 16 of them to saddles, and drove the bonds from 10 other starts, and found 9 paths, repeats included. 5 of the lowest paths were then tried in DFT. The record gives one that runs downhill from the gas if there is one, and otherwise the lowest, preferring those without side reactions. Each saddle has a negative curvature in DFT, and was followed down on both sides. A lower path, or another reaction altogether, may exist. Any barrier between the gas and the path's start wasn't searched for in DFT.", "clusters": "A value “on a cluster” is the slab's in HSE06-D3(BJ), plus the named method's less HSE06-D3(BJ)'s on CH18GeSi9, which is cut from each structure around the reacting atoms, with H on its 12 cut bonds. A gas is its own cluster. Those runs are our DFT code's, all-electron and scalar-relativistic, with the functionals in x2c-TZVPPall with added diffuse functions, and with no counterpoise correction. CCSD(T) is on restricted Hartree–Fock orbitals, with a frozen core and frozen natural orbitals, in x2c-TZVPPall, and MP2 adds the step to x2c-QZVPPall with diffuse functions, without extrapolating. Whatever the cluster leaves out, such as most of a molecule's binding by dispersion, stays the hybrid's. As a test of the cut, the change from r²SCAN+rVV10 to HSE06-D3(BJ) in the barrier differs by 0.02 eV between cluster and slab, or 6% of that value.", "zero_point_terms": "They are harmonic, from the vibrations of 14 atoms at and around the reacting bonds, with all the others held. Each is for r²SCAN+rVV10's own states, and needn't suit a method whose value is between others.", "warnings": "The optimiser's points go through the program's interface for dynamics, which can warn of a trajectory's energy whenever the search jumps to an unrelated structure. A real change of electronic state at a given structure shows against its single point, and is then listed as a doubt."}, "known_errors": ["This sort of step missed our check against measurements. Against 3 measured activation energies of hydrides' and HCl's sticking on Si(001) and Ge(001), with zero-point terms added and the lowest of our mechanisms for each, r²SCAN+rVV10 was off by 0.33 eV on average (98% of their mean size), and too low in each. On the same structures the error was 0.26 eV (77%) in HSE06-D3(BJ), 0.21 eV (62%) in rev-vdW-DF2, 0.19 eV (57%) in RPBE. An apparent activation energy of sticking is only a rough measure of the saddle's energy from the gas.", "In 94 random steps of this kind, a second search with two to four times the tries found a path more than 0.1 eV lower, or one with no barrier, in 6, where barriers averaged 1.0 eV. Six slower ones hadn't ended, and neither search can find a mechanism that wasn't among its routes.", "On our structures, mostly of non-metals, VASP's single points repeated 133 of r²SCAN+rVV10's barriers to 0.008 eV on average (1% of their mean size), and 159 reaction energies to 0.012 eV (1%). A finer k-mesh moved such values by under 0.01 eV on average (under 1%), and by 0.17 eV at most.", "Energies are electronic ones, extrapolated to no smearing, with no zero-point, thermal or entropy terms and no spin–orbit coupling. They hold for this slab and coverage, and the slab's size wasn't varied for this case."], "reacting_bonds": {"site_and_mechanism": "GeH₂CH₃ goes to a surface Si atom and H to the other", "bonds_to_form": ["Ge159–Si11", "H164–Si12"], "bonds_to_break": ["Ge159–H164"]}, "outcome": "One saddle was found on the path.", "values": [{"quantity": "barrier", "definition": "The energy of the saddle less that of the path's start.", "eV": {"r²SCAN+rVV10": 0.29, "CCSD(T) on a cluster": 0.38, "HSE06-D3(BJ)": 0.28, "rev-vdW-DF2": 0.32, "RPBE": 0.34, "ωB97M-V on a cluster": 0.38}, "agreement": "The slab's 3 methods with dispersion span 0.04 eV, or 14% of r²SCAN+rVV10's value.", "zero_point_term_to_add_eV": {"r²SCAN+rVV10": -0.02}}, {"quantity": "saddle's energy from the gas", "definition": "The energy of the saddle less that of the reactants apart. It's negative where the saddle lies below the gas's level.", "eV": {"r²SCAN+rVV10": -0.22, "CCSD(T) on a cluster": -0.07, "HSE06-D3(BJ)": -0.35, "rev-vdW-DF2": -0.16, "RPBE": 0.31, "ωB97M-V on a cluster": -0.18}, "agreement": "The slab's 3 methods with dispersion agree on the sign, and span 0.19 eV, or 86% of r²SCAN+rVV10's value. RPBE, without dispersion, has the opposite sign to r²SCAN+rVV10.", "zero_point_term_to_add_eV": {"r²SCAN+rVV10": 0.0}}, {"quantity": "reverse barrier", "definition": "The energy of the saddle less that of the path's end.", "eV": {"r²SCAN+rVV10": 2.35, "CCSD(T) on a cluster": 2.52, "HSE06-D3(BJ)": 2.33, "rev-vdW-DF2": 2.2, "RPBE": 2.15, "ωB97M-V on a cluster": 2.47}, "agreement": "The slab's 3 methods with dispersion span 0.15 eV, or 6% of r²SCAN+rVV10's value.", "zero_point_term_to_add_eV": {"r²SCAN+rVV10": -0.05}}, {"quantity": "adsorption energy", "definition": "The energy of the path's start less that of the reactants apart. It's negative where the gas binds, before it reacts. Only places near the reacting sites were searched.", "eV": {"r²SCAN+rVV10": -0.51, "CCSD(T) on a cluster": -0.45, "HSE06-D3(BJ)": -0.63, "rev-vdW-DF2": -0.48, "RPBE": -0.03, "ωB97M-V on a cluster": -0.56}, "agreement": "The slab's 3 methods with dispersion agree on the sign, and span 0.15 eV, or 29% of r²SCAN+rVV10's value.", "zero_point_term_to_add_eV": {"r²SCAN+rVV10": 0.02}}, {"quantity": "reaction energy", "definition": "The energy of the path's end less that of the reactants apart. It's negative where the step releases energy. The product is the minimum in which this path ends, and may not be the lowest.", "eV": {"r²SCAN+rVV10": -2.57, "CCSD(T) on a cluster": -2.59, "HSE06-D3(BJ)": -2.67, "rev-vdW-DF2": -2.36, "RPBE": -1.84, "ωB97M-V on a cluster": -2.65}, "agreement": "The slab's 3 methods with dispersion agree on the sign, and span 0.31 eV, or 12% of r²SCAN+rVV10's value. RPBE, without dispersion, has the same sign as r²SCAN+rVV10.", "zero_point_term_to_add_eV": {"r²SCAN+rVV10": 0.05}}], "rate_constants": {"about": "log₁₀ of rates in s⁻¹ over one saddle at one site, by harmonic transition-state theory. Each takes its method's energies, and r²SCAN+rVV10's quantum vibrations of the atoms that the zero-point terms cover, with those under 50 cm⁻¹ raised to that. The spread is that of the methods with dispersion. It isn't the whole error, since tunnelling, other paths, anharmonic motion and the other atoms' entropy are left out. None is given where a barrier is too low for the theory, or from a molecule that the method binds by under 3kT. They haven't been checked against measurements, and aren't rates of growth or etching.", "tables": [{"of": "From the gas over the saddle. It's for a free site and an ideal gas at 1 Torr, and holds while adsorbed molecules mostly desorb again. None is given where they would mostly fill the site.", "rates": [{"celsius": 400, "log10_per_second": {"r²SCAN+rVV10": 2.8, "CCSD(T) on a cluster": 1.7, "HSE06-D3(BJ)": 3.7, "rev-vdW-DF2": 2.4, "RPBE": -1.2, "ωB97M-V on a cluster": 2.5}, "spread_in_decades": 2.0}, {"celsius": 600, "log10_per_second": {"r²SCAN+rVV10": 2.6, "CCSD(T) on a cluster": 1.7, "HSE06-D3(BJ)": 3.3, "rev-vdW-DF2": 2.2, "RPBE": -0.5, "ωB97M-V on a cluster": 2.3}, "spread_in_decades": 1.6}, {"celsius": 800, "log10_per_second": {"r²SCAN+rVV10": 2.5, "CCSD(T) on a cluster": 1.8, "HSE06-D3(BJ)": 3.1, "rev-vdW-DF2": 2.2, "RPBE": 0.0, "ωB97M-V on a cluster": 2.3}, "spread_in_decades": 1.3}, {"celsius": 1000, "log10_per_second": {"r²SCAN+rVV10": 2.4, "CCSD(T) on a cluster": 1.9, "HSE06-D3(BJ)": 2.9, "rev-vdW-DF2": 2.2, "RPBE": 0.4, "ωB97M-V on a cluster": 2.3}, "spread_in_decades": 1.0}]}, {"of": "From the path's start over the saddle. The molecule can desorb instead, so this doesn't rank gases by how readily they react.", "rates": [{"celsius": 400, "log10_per_second": {"r²SCAN+rVV10": 9.9, "CCSD(T) on a cluster": 9.2, "HSE06-D3(BJ)": 10.0, "rev-vdW-DF2": 9.7, "RPBE": null, "ωB97M-V on a cluster": 9.2}, "spread_in_decades": 0.8}, {"celsius": 600, "log10_per_second": {"r²SCAN+rVV10": 10.4, "CCSD(T) on a cluster": 9.8, "HSE06-D3(BJ)": 10.4, "rev-vdW-DF2": 10.2, "RPBE": null, "ωB97M-V on a cluster": 9.8}, "spread_in_decades": 0.6}, {"celsius": 800, "log10_per_second": {"r²SCAN+rVV10": 10.7, "CCSD(T) on a cluster": 10.2, "HSE06-D3(BJ)": 10.7, "rev-vdW-DF2": 10.5, "RPBE": null, "ωB97M-V on a cluster": 10.2}, "spread_in_decades": 0.5}, {"celsius": 1000, "log10_per_second": {"r²SCAN+rVV10": 10.9, "CCSD(T) on a cluster": 10.5, "HSE06-D3(BJ)": 10.9, "rev-vdW-DF2": 10.8, "RPBE": null, "ωB97M-V on a cluster": 10.5}, "spread_in_decades": 0.4}]}, {"of": "Backwards from the path's end over the saddle.", "rates": [{"celsius": 400, "log10_per_second": {"r²SCAN+rVV10": -4.6, "CCSD(T) on a cluster": -5.8, "HSE06-D3(BJ)": -4.4, "rev-vdW-DF2": -3.4, "RPBE": -3.0, "ωB97M-V on a cluster": -5.4}, "spread_in_decades": 2.4}, {"celsius": 600, "log10_per_second": {"r²SCAN+rVV10": -0.6, "CCSD(T) on a cluster": -1.6, "HSE06-D3(BJ)": -0.4, "rev-vdW-DF2": 0.3, "RPBE": 0.6, "ωB97M-V on a cluster": -1.2}, "spread_in_decades": 1.9}, {"celsius": 800, "log10_per_second": {"r²SCAN+rVV10": 1.9, "CCSD(T) on a cluster": 1.1, "HSE06-D3(BJ)": 2.1, "rev-vdW-DF2": 2.7, "RPBE": 2.9, "ωB97M-V on a cluster": 1.4}, "spread_in_decades": 1.6}, {"celsius": 1000, "log10_per_second": {"r²SCAN+rVV10": 3.7, "CCSD(T) on a cluster": 3.0, "HSE06-D3(BJ)": 3.8, "rev-vdW-DF2": 4.3, "RPBE": 4.5, "ωB97M-V on a cluster": 3.2}, "spread_in_decades": 1.3}]}]}, "notes": ["HSE06-D3(BJ)'s values, and those on a cluster that build on them, are less sure, since the program warned of the surface before the step (dispersion reference change)."], "states": {"about": "All of these are r²SCAN+rVV10's, unless a key names another method. An atom's number is its place in the cell, and a bonded neighbour is any atom within about 1.3 times the sum of the covalent radii, which at a saddle can be a mere contact. Energies count from the surface before the step, with any arriving gas far away. An imaginary wavenumber is from DFT's curvature along a direction that the optimiser's model gave, so its size is a lower limit. Stiff vibrations are the harmonic ones above 1300 cm⁻¹, of the atoms around the reacting bonds alone. Bader's charges are left out where their basins were doubtful, and on a slab with covalent bonds between like atoms, where their signs can mislead. Löwdin's are on another scale, and are too positive by the electrons that their orbitals miss, as their mean shows. A slab's gap and edges are those of the whole thin slab at its k-points, surface states and underside included, so they aren't the material's own. Those points omit Γ, so they can overstate even the slab's gap, and serve only to compare states. Where a molecule has no bound empty level, its LUMO is a state of its box. The dipole is the whole cell's, and is positive where its positive end is on top.", "in_order": [{"state": "the surface before the step", "is": "a minimum", "bonded_neighbours_Å": {"Si11": "Si12 2.30, Si23 2.38, Si27 2.38", "Si12": "Si11 2.30, Si28 2.33, Si24 2.33"}, "loewdin_charges_e": {"Si11": -0.14, "Si12": 0.22, "mean of all atoms": 0.04}, "gap_eV": {"r²SCAN+rVV10": 1.17, "HSE06-D3(BJ)": 1.56}, "band_edges_from_the_vacuum_eV": {"r²SCAN+rVV10": {"highest_filled": -5.15, "lowest_empty": -3.97}, "HSE06-D3(BJ)": {"highest_filled": -5.33, "lowest_empty": -3.77}}, "dipole_e_Å": 0.14}, {"state": "the arriving gas", "is": "a molecule of GeCH₆", "lengths_Å": {"Ge159–H164": 1.53}, "stiff_vibrations_per_cm": [1464, 1466, 2139, 2143, 2143, 3051, 3137, 3138], "bonded_neighbours_Å": {"Ge159": "H165 1.53, H166 1.53, H164 1.53, C160 1.94", "H164": "Ge159 1.53"}, "loewdin_charges_e": {"Ge159": 0.56, "H164": -0.06, "mean of all atoms": 0.04}, "homo_lumo_gap_eV": {"r²SCAN+rVV10": 7.77, "HSE06-D3(BJ)": 7.98}}, {"state": "the path's start", "is": "a minimum", "energy_eV": -0.51, "lengths_Å": {"Ge159–Si11": 3.85, "H164–Si12": 1.78, "Ge159–H164": 1.61}, "stiff_vibrations_per_cm": [1446, 1456, 1748, 2131, 2186, 3042, 3132, 3149], "bonded_neighbours_Å": {"Si11": "Si12 2.38, Si23 2.39, Si27 2.39", "Si12": "H164 1.78, Si24 2.35, Si28 2.35, Si11 2.38", "Ge159": "H166 1.52, H165 1.53, H164 1.61, C160 1.93", "H164": "Ge159 1.61, Si12 1.78"}, "loewdin_charges_e": {"Si11": -0.24, "Si12": 0.23, "Ge159": 0.68, "H164": -0.07, "mean of all atoms": 0.04}, "gap_eV": {"r²SCAN+rVV10": 1.5, "HSE06-D3(BJ)": 1.93}, "dipole_e_Å": 0.68}, {"state": "the saddle", "is": "a saddle", "energy_eV": -0.22, "lengths_Å": {"Ge159–Si11": 3.01, "H164–Si12": 1.59, "Ge159–H164": 1.83}, "angles_deg": {"H164–Ge159–Si11": 77, "Ge159–H164–Si12": 117}, "imaginary_wavenumber_per_cm": 158, "stiff_vibrations_per_cm": [1434, 1452, 1739, 2037, 2145, 3030, 3124, 3163], "bonded_neighbours_Å": {"Si11": "Si23 2.38, Si27 2.38, Si12 2.39", "Si12": "H164 1.59, Si24 2.35, Si28 2.35, Si11 2.39, Ge159 2.91", "Ge159": "H166 1.52, H165 1.55, H164 1.83, C160 1.94, Si12 2.91", "H164": "Si12 1.59, Ge159 1.83"}, "loewdin_charges_e": {"Si11": -0.23, "Si12": 0.21, "Ge159": 0.67, "H164": -0.05, "mean of all atoms": 0.04}, "gap_eV": {"r²SCAN+rVV10": 1.58, "HSE06-D3(BJ)": 2.0}, "dipole_e_Å": 0.61}, {"state": "the path's end", "is": "a minimum", "energy_eV": -2.57, "lengths_Å": {"Ge159–Si11": 2.39, "H164–Si12": 1.49, "Ge159–H164": 4.13}, "stiff_vibrations_per_cm": [1454, 1456, 2084, 2104, 2154, 3039, 3124, 3137], "bonded_neighbours_Å": {"Si11": "Si23 2.36, Si27 2.36, Si12 2.41, Ge159 2.39", "Si12": "H164 1.49, Si28 2.36, Si24 2.36, Si11 2.41", "Ge159": "H165 1.53, H166 1.54, C160 1.95, Si11 2.39", "H164": "Si12 1.49"}, "loewdin_charges_e": {"Si11": 0.02, "Si12": 0.16, "Ge159": 0.43, "H164": -0.05, "mean of all atoms": 0.04}, "gap_eV": {"r²SCAN+rVV10": 1.97, "HSE06-D3(BJ)": 2.43}, "dipole_e_Å": 0.29}]}, "structures": {"about": "Positions in Å of the reacting groups and the atoms that hold them, with the vacuum along +z. The slab is periodic in its plane, so two bonded atoms may be printed a cell apart. The minima and saddles are r²SCAN+rVV10's.", "the path's start": "Si11 8.22 7.69 15.27; Si12 10.53 7.69 14.69; Si23 7.81 5.84 13.81; Si24 11.41 5.73 13.74; Si27 7.81 9.53 13.81; Si28 11.41 9.64 13.74; Ge159 11.17 7.49 17.74; C160 10.26 9.05 18.41; H161 9.98 8.88 19.45; H162 10.91 9.92 18.34; H163 9.35 9.22 17.83; H164 11.49 7.76 16.19; H165 12.58 7.30 18.29; H166 10.37 6.20 17.75", "the saddle": "Si11 8.27 7.69 15.19; Si12 10.62 7.68 14.76; Si23 7.80 5.82 13.79; Si24 11.42 5.72 13.74; Si27 7.80 9.56 13.79; Si28 11.42 9.65 13.74; Ge159 10.04 7.52 17.61; C160 9.14 9.09 18.29; H161 9.34 9.16 19.36; H162 9.53 9.97 17.80; H163 8.07 9.02 18.10; H164 11.23 7.69 16.23; H165 11.41 7.46 18.33; H166 9.44 6.13 17.70", "the path's end": "Si11 8.38 7.67 15.00; Si12 10.79 7.69 15.00; Si23 7.81 5.77 13.74; Si24 11.42 5.77 13.77; Si27 7.79 9.60 13.77; Si28 11.41 9.60 13.78; Ge159 7.27 7.45 17.10; C160 6.49 9.12 17.76; H161 5.81 8.90 18.59; H162 7.27 9.79 18.11; H163 5.93 9.61 16.97; H164 11.33 7.68 16.39; H165 8.21 6.86 18.15; H166 6.14 6.43 16.87"}, "run_times": ["relaxations with the learned potential PET-MAD and D3(BJ) (158 atoms): 36 s on 8 vCPUs (Intel Xeon).", "search for the step's paths with the learned potential PET-MAD and D3(BJ) (166 atoms): 2,516 s on 16 vCPUs (AMD EPYC).", "r²SCAN+rVV10 relaxation in our DFT code, with the learned potential PET-MAD choosing the steps, 4 runs (158 to 166 atoms): 67 to 305 s each on 16 vCPUs (AMD EPYC, Intel Xeon).", "r²SCAN+rVV10 single point in our DFT code, with a search for lower electronic states, 7 runs (158 to 166 atoms): 163 to 219 s each on 16 vCPUs (AMD EPYC, AMD EPYC 9755, Intel Xeon).", "r²SCAN+rVV10 relaxation of a molecule in our DFT code, with the learned potential PET-MAD choosing the steps (8 atoms): 17 s on 8 vCPUs (AMD EPYC).", "r²SCAN+rVV10 single point of a molecule in our DFT code, with a search for lower electronic states (8 atoms): 17 s on 8 vCPUs (AMD EPYC).", "r²SCAN+rVV10 search for saddles and their ends in our DFT code, with the learned potential PET-MAD choosing the steps (166 atoms): 1,537 s on 16 vCPUs (AMD EPYC).", "rev-vdW-DF2 single point of a molecule in our DFT code, with a search for lower electronic states (8 atoms): 20 s on 8 vCPUs (AMD EPYC).", "RPBE single point of a molecule in our DFT code, with a search for lower electronic states (8 atoms): 12 s on 8 vCPUs (AMD EPYC).", "HSE06-D3(BJ) single point of a molecule in our DFT code, with a search for lower electronic states (8 atoms): 24 s on 8 vCPUs (AMD EPYC).", "rev-vdW-DF2 single point in our DFT code, with a search for lower electronic states (158 atoms): 67 s on 16 vCPUs (AMD EPYC).", "RPBE single point in our DFT code, with a search for lower electronic states (158 atoms): 57 s on 16 vCPUs (AMD EPYC).", "HSE06-D3(BJ) single point in our DFT code, with a search for lower electronic states (158 atoms): 22 s on one H200.", "rev-vdW-DF2 single points on 3 structures in our DFT code, with a search for lower electronic states (166 atoms): 258 s on 16 vCPUs (AMD EPYC).", "RPBE single points on 3 structures in our DFT code, with a search for lower electronic states (166 atoms): 631 s on 16 vCPUs (Intel Xeon).", "HSE06-D3(BJ) single points on 3 structures in our DFT code, with a search for lower electronic states (166 atoms): 2,868 s on 16 vCPUs (Intel Xeon).", "r²SCAN+rVV10 force constants by finite differences in our DFT code, 4 runs (158 to 166 atoms): 352 to 3,351 s each on 16 vCPUs (AMD EPYC, AMD EPYC 9755, Intel Xeon).", "r²SCAN+rVV10 force constants by finite differences in our DFT code (8 atoms): 147 s on 8 vCPUs (AMD EPYC).", "single points of a molecule or a capped cluster in HSE06-D3(BJ), ωB97M-V, r²SCAN+rVV10, in a triple-zeta basis, in our DFT code, 5 runs (8 to 29 atoms): 5 to 133 s each on 8 vCPUs (AMD EPYC, Intel Xeon).", "CCSD(T) of a molecule or a capped cluster in a triple-zeta basis, with MP2 in a quadruple-zeta one, in our DFT code, 4 runs (21 to 29 atoms): 60 to 431 s each on 32 vCPUs (AMD EPYC, Intel Xeon).", "CCSD(T) of a molecule or a capped cluster in a triple-zeta basis, with MP2 in a quadruple-zeta one, in our DFT code (8 atoms): 14 s on 8 vCPUs (AMD EPYC)."]}